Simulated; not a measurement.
{"series": "Fluorite oxides with 4 Se on anion sites, in a cell of 32 formula units, stress-free", "what_changes": "the host", "about": "These values are gathered from the members' own records, and the series may have further members that aren't given here. A pair of members is compared in the methods that have both. The methods disagree on it if two put it in opposite orders, each by more than any stated margin, and it's otherwise too close to tell if one is within that margin. Signs are counted likewise. A percentage is null where the mean size is within the margin. Agreement between methods doesn't show that they're right.", "quantities": [{"quantity": "the monoclinic (P2₁/c) phase's energy over the polar phase's, in meV per formula unit", "methods_and_checks": ["DFT, from structures that the learned potential PET-MAD proposed. Each semilocal functional has its own relaxations, and any other method is a single point on those of r²SCAN+rVV10. The nearest checks against measurements follow, for r²SCAN+rVV10. The tetragonal phase's energy over the monoclinic's at 0 K, against the heats of that change in hot HfO2 and ZrO2: 28% too high on 2 values (mark 30%); the change is 98% off. This missed our marks. Whether the dopants with which one lab found a high remanent polarisation (Y, La, Sr, Ba, Nd, Sm and Er) favour polar over monoclinic HfO2, at 6.25%, more than those with a low one (Al, Ga, In, Mg, Co and Ni): 42 of 42 pairs go the right way. This met our marks. The order within either group wasn't tested. Which way HfO2's phases move with more Y, Sr, Ba, Mg or Ce, against experiment: 5 of 6 go the right way. This met our marks. The wrong one is Mg's."], "members": [{"member": "Hf0.5Zr0.5O2", "r²SCAN+rVV10": -75.0, "r²SCAN": -85.9, "PBEsol": -86.1, "LDA": -79.1, "HSE06": -97.3}, {"member": "HfO2", "note": "The polar phase isn't kept in LDA.", "r²SCAN+rVV10": -50.8, "r²SCAN": -70.2, "PBEsol": -57.7, "HSE06": -78.0}, {"member": "ZrO2", "r²SCAN+rVV10": -49.3, "r²SCAN": -57.6, "PBEsol": -59.9, "LDA": -53.6, "HSE06": -67.9}], "agreement": {"margin": 2.0, "all methods": {"on_each_member's_sign": {"agree": 3, "disagree": 0}, "on_each_pair's_order": {"agree": 2, "disagree": 1}}, "r²SCAN against r²SCAN+rVV10": {"on_each_member's_sign": {"agree": 3, "disagree": 0}, "on_each_pair's_order": {"agree": 2, "disagree": 0, "too_close_to_tell": 1}, "mean_difference": -12.9, "mean_absolute_difference_as_percent_of_the_mean_size": 22.0, "mean_absolute_difference_in_changes_between_members_as_percent_of_their_mean_size": 43.2}, "PBEsol against r²SCAN+rVV10": {"on_each_member's_sign": {"agree": 3, "disagree": 0}, "on_each_pair's_order": {"agree": 2, "disagree": 0, "too_close_to_tell": 1}, "mean_difference": -9.53, "mean_absolute_difference_as_percent_of_the_mean_size": 16.3, "mean_absolute_difference_in_changes_between_members_as_percent_of_their_mean_size": 16.3}, "HSE06 against r²SCAN+rVV10": {"on_each_member's_sign": {"agree": 3, "disagree": 0}, "on_each_pair's_order": {"agree": 2, "disagree": 0, "too_close_to_tell": 1}, "mean_difference": -22.7, "mean_absolute_difference_as_percent_of_the_mean_size": 38.9, "mean_absolute_difference_in_changes_between_members_as_percent_of_their_mean_size": 33.5}, "LDA against r²SCAN+rVV10": {"on_each_member's_sign": {"agree": 2, "disagree": 0}, "on_each_pair's_order": {"agree": 1, "disagree": 0}, "mean_difference": -4.2, "mean_absolute_difference_as_percent_of_the_mean_size": 6.8, "mean_absolute_difference_in_changes_between_members_as_percent_of_their_mean_size": 0.8}}}, {"quantity": "the tetragonal (P4₂/nmc) phase's energy over the polar phase's, in meV per formula unit", "methods_and_checks": ["DFT, from structures that the learned potential PET-MAD proposed. Each semilocal functional has its own relaxations, and any other method is a single point on those of r²SCAN+rVV10. The nearest checks against measurements follow, for r²SCAN+rVV10. The tetragonal phase's energy over the monoclinic's at 0 K, against the heats of that change in hot HfO2 and ZrO2: 28% too high on 2 values (mark 30%); the change is 98% off. This missed our marks. Whether the dopants with which one lab found a high remanent polarisation (Y, La, Sr, Ba, Nd, Sm and Er) favour polar over monoclinic HfO2, at 6.25%, more than those with a low one (Al, Ga, In, Mg, Co and Ni): 42 of 42 pairs go the right way. This met our marks. The order within either group wasn't tested. Which way HfO2's phases move with more Y, Sr, Ba, Mg or Ce, against experiment: 5 of 6 go the right way. This met our marks. The wrong one is Mg's."], "members": [{"member": "Hf0.5Zr0.5O2", "note": "Its own record lists a doubt. The cell that is listed as tetragonal is so only on average. It has distorted with the cell's own period, and only 34% of the Hf and Zr that could have eight bonds keep them. An undistorted tetragonal phase would lie higher.", "r²SCAN+rVV10": 39.7, "r²SCAN": 27.5, "PBEsol": 36.4, "LDA": 41.0, "HSE06": 24.7}, {"member": "HfO2", "note": "No value, as the tetragonal phase distorted past our own limits for counting it as that phase."}, {"member": "ZrO2", "note": "Its own record lists a doubt. The cell that is listed as tetragonal is so only on average. It has distorted with the cell's own period, and only 31% of the Hf and Zr that could have eight bonds keep them. An undistorted tetragonal phase would lie higher. In PBEsol, the tetragonal phase distorted past our own limits for counting it as that phase. In LDA, the tetragonal phase distorted past our own limits for counting it as that phase.", "r²SCAN+rVV10": 50.9, "r²SCAN": 43.1, "HSE06": 39.3}], "agreement": {"margin": 2.0, "all methods": {"on_each_member's_sign": {"agree": 2, "disagree": 0}, "on_each_pair's_order": {"agree": 1, "disagree": 0}}, "r²SCAN against r²SCAN+rVV10": {"on_each_member's_sign": {"agree": 2, "disagree": 0}, "on_each_pair's_order": {"agree": 1, "disagree": 0}, "mean_difference": -10.0, "mean_absolute_difference_as_percent_of_the_mean_size": 22.1, "mean_absolute_difference_in_changes_between_members_as_percent_of_their_mean_size": 39.3}, "HSE06 against r²SCAN+rVV10": {"on_each_member's_sign": {"agree": 2, "disagree": 0}, "on_each_pair's_order": {"agree": 1, "disagree": 0}, "mean_difference": -13.3, "mean_absolute_difference_as_percent_of_the_mean_size": 29.4, "mean_absolute_difference_in_changes_between_members_as_percent_of_their_mean_size": 30.4}}}, {"quantity": "the polar phase's gap, in eV", "methods_and_checks": ["DFT, from structures that the learned potential PET-MAD proposed. Each semilocal functional has its own relaxations, and any other method is a single point on those of r²SCAN+rVV10. The gap counts a defect's level. The nearest checks against measurements follow. The HSE06 gap, against a film of Hf0.5Zr0.5O2: 6% too high on 1 value (mark 10%). This met our marks."], "members": [{"member": "Hf0.5Zr0.5O2", "r²SCAN+rVV10": 2.17, "r²SCAN": 2.2, "PBEsol": 1.76, "LDA": 1.69, "HSE06": 2.87}, {"member": "HfO2", "note": "The polar phase isn't kept in LDA.", "r²SCAN+rVV10": 2.65, "r²SCAN": 2.67, "PBEsol": 2.22, "HSE06": 3.39}, {"member": "ZrO2", "r²SCAN+rVV10": 2.51, "r²SCAN": 2.51, "PBEsol": 2.07, "LDA": 2.01, "HSE06": 3.25}], "agreement": {"margin": 0.03, "all methods": {"on_each_member's_sign": {"agree": 3, "disagree": 0}, "on_each_pair's_order": {"agree": 3, "disagree": 0}}, "r²SCAN against r²SCAN+rVV10": {"on_each_member's_sign": {"agree": 3, "disagree": 0}, "on_each_pair's_order": {"agree": 3, "disagree": 0}, "mean_difference": 0.0167, "mean_absolute_difference_as_percent_of_the_mean_size": 0.7, "mean_absolute_difference_in_changes_between_members_as_percent_of_their_mean_size": 6.3}, "PBEsol against r²SCAN+rVV10": {"on_each_member's_sign": {"agree": 3, "disagree": 0}, "on_each_pair's_order": {"agree": 3, "disagree": 0}, "mean_difference": -0.427, "mean_absolute_difference_as_percent_of_the_mean_size": 17.5, "mean_absolute_difference_in_changes_between_members_as_percent_of_their_mean_size": 6.3}, "HSE06 against r²SCAN+rVV10": {"on_each_member's_sign": {"agree": 3, "disagree": 0}, "on_each_pair's_order": {"agree": 3, "disagree": 0}, "mean_difference": 0.727, "mean_absolute_difference_as_percent_of_the_mean_size": 29.7, "mean_absolute_difference_in_changes_between_members_as_percent_of_their_mean_size": 8.3}, "LDA against r²SCAN+rVV10": {"on_each_member's_sign": {"agree": 2, "disagree": 0}, "on_each_pair's_order": {"agree": 1, "disagree": 0}, "mean_difference": -0.49, "mean_absolute_difference_as_percent_of_the_mean_size": 20.9, "mean_absolute_difference_in_changes_between_members_as_percent_of_their_mean_size": 5.9}}}, {"quantity": "the barrier to uniform reversal by the tetragonal structure, in meV per formula unit", "methods_and_checks": ["DFT, from structures that the learned potential PET-MAD proposed. Each semilocal functional has its own relaxations, and any other method is a single point on those of r²SCAN+rVV10. A barrier is its top over the starting state, so it leaves out the larger climb from any lower structure on the way. Barriers have no measured values. The nearest checks against measurements follow, for r²SCAN+rVV10. The steepest slope of a uniform reversal's energy against its polarisation, on the route where it's least, against the coercive fields along c of (111) HfO2 films with Ce, Y or Zr: 7.7 times as large on 5 values (mark 50%). This missed our marks. Films switch by nuclei and moving walls."], "members": [{"member": "Hf0.5Zr0.5O2", "note": "No value, for a reason that its own record gives."}, {"member": "HfO2", "note": "The polar phase isn't kept in LDA.", "r²SCAN+rVV10": 135.2, "r²SCAN": 108.1, "PBEsol": 121.0, "HSE06": 99.5}, {"member": "ZrO2", "note": "Its own record lists a doubt. In LDA the band by the tetragonal structure turns sharply at its highest image, which thus wasn't climbing when the band ended. So that barrier is only that image's height, and may be no saddle's.", "r²SCAN+rVV10": 194.2, "r²SCAN": 174.9, "PBEsol": 188.5, "LDA": 210.6, "HSE06": 169.5}], "agreement": {"margin": 2.0, "all methods": {"on_each_member's_sign": {"agree": 2, "disagree": 0}, "on_each_pair's_order": {"agree": 1, "disagree": 0}}, "r²SCAN against r²SCAN+rVV10": {"on_each_member's_sign": {"agree": 2, "disagree": 0}, "on_each_pair's_order": {"agree": 1, "disagree": 0}, "mean_difference": -23.2, "mean_absolute_difference_as_percent_of_the_mean_size": 14.1, "mean_absolute_difference_in_changes_between_members_as_percent_of_their_mean_size": 13.2}, "PBEsol against r²SCAN+rVV10": {"on_each_member's_sign": {"agree": 2, "disagree": 0}, "on_each_pair's_order": {"agree": 1, "disagree": 0}, "mean_difference": -9.95, "mean_absolute_difference_as_percent_of_the_mean_size": 6.0, "mean_absolute_difference_in_changes_between_members_as_percent_of_their_mean_size": 14.4}, "HSE06 against r²SCAN+rVV10": {"on_each_member's_sign": {"agree": 2, "disagree": 0}, "on_each_pair's_order": {"agree": 1, "disagree": 0}, "mean_difference": -30.2, "mean_absolute_difference_as_percent_of_the_mean_size": 18.3, "mean_absolute_difference_in_changes_between_members_as_percent_of_their_mean_size": 18.6}}}, {"quantity": "the barrier to uniform reversal across the cation planes, in meV per formula unit", "methods_and_checks": ["DFT, from structures that the learned potential PET-MAD proposed. Each semilocal functional has its own relaxations, and any other method is a single point on those of r²SCAN+rVV10. A barrier is its top over the starting state, so it leaves out the larger climb from any lower structure on the way. Barriers have no measured values. The nearest checks against measurements follow, for r²SCAN+rVV10. The steepest slope of a uniform reversal's energy against its polarisation, on the route where it's least, against the coercive fields along c of (111) HfO2 films with Ce, Y or Zr: 7.7 times as large on 5 values (mark 50%). This missed our marks. Films switch by nuclei and moving walls."], "members": [{"member": "Hf0.5Zr0.5O2", "r²SCAN+rVV10": 55.6, "r²SCAN": 60.6, "PBEsol": 56.4, "LDA": 56.4, "HSE06": 68.0}, {"member": "HfO2", "note": "The polar phase isn't kept in LDA.", "r²SCAN+rVV10": 80.3, "r²SCAN": 80.6, "PBEsol": 76.1, "HSE06": 94.2}, {"member": "ZrO2", "r²SCAN+rVV10": 66.2, "r²SCAN": 71.5, "PBEsol": 68.7, "LDA": 69.4, "HSE06": 82.3}], "agreement": {"margin": 2.0, "all methods": {"on_each_member's_sign": {"agree": 3, "disagree": 0}, "on_each_pair's_order": {"agree": 3, "disagree": 0}}, "r²SCAN against r²SCAN+rVV10": {"on_each_member's_sign": {"agree": 3, "disagree": 0}, "on_each_pair's_order": {"agree": 3, "disagree": 0}, "mean_difference": 3.53, "mean_absolute_difference_as_percent_of_the_mean_size": 5.2, "mean_absolute_difference_in_changes_between_members_as_percent_of_their_mean_size": 20.2}, "PBEsol against r²SCAN+rVV10": {"on_each_member's_sign": {"agree": 3, "disagree": 0}, "on_each_pair's_order": {"agree": 3, "disagree": 0}, "mean_difference": -0.3, "mean_absolute_difference_as_percent_of_the_mean_size": 3.7, "mean_absolute_difference_in_changes_between_members_as_percent_of_their_mean_size": 27.1}, "HSE06 against r²SCAN+rVV10": {"on_each_member's_sign": {"agree": 3, "disagree": 0}, "on_each_pair's_order": {"agree": 3, "disagree": 0}, "mean_difference": 14.1, "mean_absolute_difference_as_percent_of_the_mean_size": 21.0, "mean_absolute_difference_in_changes_between_members_as_percent_of_their_mean_size": 15.0}, "LDA against r²SCAN+rVV10": {"on_each_member's_sign": {"agree": 2, "disagree": 0}, "on_each_pair's_order": {"agree": 1, "disagree": 0}, "mean_difference": 2.0, "mean_absolute_difference_as_percent_of_the_mean_size": 3.3, "mean_absolute_difference_in_changes_between_members_as_percent_of_their_mean_size": 22.6}}}, {"quantity": "the barrier on the lowest free path found, in meV per formula unit", "methods_and_checks": ["DFT, from structures that the learned potential PET-MAD proposed. Each semilocal functional has its own relaxations, and any other method is a single point on those of r²SCAN+rVV10. A barrier is its top over the starting state, so it leaves out the larger climb from any lower structure on the way. On a free path the rows of atoms needn't reverse in step, so its barrier depends on the cell's size. The main method is r²SCAN+rVV10. The other methods have only the saddle that is highest in the main one. Barriers have no measured values. The nearest checks against measurements follow, for r²SCAN+rVV10. The steepest slope of a uniform reversal's energy against its polarisation, on the route where it's least, against the coercive fields along c of (111) HfO2 films with Ce, Y or Zr: 7.7 times as large on 5 values (mark 50%). This missed our marks. Films switch by nuclei and moving walls."], "members": [{"member": "Hf0.5Zr0.5O2", "note": "Its own record lists a doubt. In PET-MAD the free path passes through a structure 35 meV per formula unit below both polar states. The barrier that is given counts from the start, and the climb out of that structure is larger. The structure found as the free path's top lies no higher than an end of its path in r²SCAN (7.1 meV per formula unit), PBEsol (4.0 meV per formula unit), LDA (8.9 meV per formula unit) and HSE06 (4.6 meV per formula unit), so it's no top there, and isn't given as a barrier.", "r²SCAN+rVV10": 11.0}, {"member": "HfO2", "note": "The polar phase isn't kept in LDA. Not every route had a reversed state to search towards. Its own record lists a doubt. In PET-MAD the free path passes through a structure 60 meV per formula unit below both polar states. The barrier that is given counts from the start, and the climb out of that structure is larger.", "r²SCAN+rVV10": 5.1, "r²SCAN": 5.8, "PBEsol": 5.4, "HSE06": 7.6}, {"member": "ZrO2", "note": "Not every route had a reversed state to search towards.", "r²SCAN+rVV10": 27.3, "r²SCAN": 28.2, "PBEsol": 25.3, "LDA": 25.2, "HSE06": 30.4}], "agreement": {"margin": 2.0, "all methods": {"on_each_member's_sign": {"agree": 2, "disagree": 0}, "on_each_pair's_order": {"agree": 1, "disagree": 0}}, "r²SCAN against r²SCAN+rVV10": {"on_each_member's_sign": {"agree": 2, "disagree": 0}, "on_each_pair's_order": {"agree": 1, "disagree": 0}, "mean_difference": 0.8, "mean_absolute_difference_as_percent_of_the_mean_size": 4.9, "mean_absolute_difference_in_changes_between_members_as_percent_of_their_mean_size": 0.9}, "PBEsol against r²SCAN+rVV10": {"on_each_member's_sign": {"agree": 2, "disagree": 0}, "on_each_pair's_order": {"agree": 1, "disagree": 0}, "mean_difference": -0.85, "mean_absolute_difference_as_percent_of_the_mean_size": 7.1, "mean_absolute_difference_in_changes_between_members_as_percent_of_their_mean_size": 10.4}, "HSE06 against r²SCAN+rVV10": {"on_each_member's_sign": {"agree": 2, "disagree": 0}, "on_each_pair's_order": {"agree": 1, "disagree": 0}, "mean_difference": 2.8, "mean_absolute_difference_as_percent_of_the_mean_size": 17.3, "mean_absolute_difference_in_changes_between_members_as_percent_of_their_mean_size": 2.7}}}, {"quantity": "the polarisation that reverses by the tetragonal structure, in μC/cm²", "methods_and_checks": ["DFT, from structures that the learned potential PET-MAD proposed. Each semilocal functional has its own relaxations, and any other method is a single point on those of r²SCAN+rVV10. The nearest checks against measurements follow, for r²SCAN+rVV10. The polarisation by the tetragonal route, against spontaneous ones inferred from Y-doped HfO2 films: 12% off on 3 values (mark 20%). This met our marks. That polarisation, against √3 times the remanent one of (111) HfO2 films with Ce, Y or Zr: 2.1 times as large on 5 values (mark 20%); the changes are 46% off; 2 of 2 go the right way. This missed our marks. A remanent value counts only the part of a film that is polar and switches."], "members": [{"member": "Hf0.5Zr0.5O2", "r²SCAN+rVV10": 64.9, "r²SCAN": 62.7, "PBEsol": 64.6, "LDA": 66.6}, {"member": "HfO2", "note": "The polar phase isn't kept in LDA.", "r²SCAN+rVV10": 67.1, "r²SCAN": 65.4, "PBEsol": 67.4}, {"member": "ZrO2", "r²SCAN+rVV10": 61.0, "r²SCAN": 58.7, "PBEsol": 61.5, "LDA": 64.1}], "agreement": {"margin": 0.3, "all methods": {"on_each_member's_sign": {"agree": 3, "disagree": 0}, "on_each_pair's_order": {"agree": 3, "disagree": 0}}, "r²SCAN against r²SCAN+rVV10": {"on_each_member's_sign": {"agree": 3, "disagree": 0}, "on_each_pair's_order": {"agree": 3, "disagree": 0}, "mean_difference": -2.07, "mean_absolute_difference_as_percent_of_the_mean_size": 3.2, "mean_absolute_difference_in_changes_between_members_as_percent_of_their_mean_size": 9.8}, "PBEsol against r²SCAN+rVV10": {"on_each_member's_sign": {"agree": 3, "disagree": 0}, "on_each_pair's_order": {"agree": 3, "disagree": 0}, "mean_difference": 0.167, "mean_absolute_difference_as_percent_of_the_mean_size": 0.6, "mean_absolute_difference_in_changes_between_members_as_percent_of_their_mean_size": 13.1}, "LDA against r²SCAN+rVV10": {"on_each_member's_sign": {"agree": 2, "disagree": 0}, "on_each_pair's_order": {"agree": 1, "disagree": 0}, "mean_difference": 2.4, "mean_absolute_difference_as_percent_of_the_mean_size": 3.8, "mean_absolute_difference_in_changes_between_members_as_percent_of_their_mean_size": 35.9}}}, {"quantity": "the polarisation that reverses across the cation planes, in μC/cm²", "methods_and_checks": ["DFT, from structures that the learned potential PET-MAD proposed. Each semilocal functional has its own relaxations, and any other method is a single point on those of r²SCAN+rVV10. The nearest checks against measurements follow, for r²SCAN+rVV10. The polarisation by the tetragonal route, against spontaneous ones inferred from Y-doped HfO2 films: 12% off on 3 values (mark 20%). This met our marks. That polarisation, against √3 times the remanent one of (111) HfO2 films with Ce, Y or Zr: 2.1 times as large on 5 values (mark 20%); the changes are 46% off; 2 of 2 go the right way. This missed our marks. A remanent value counts only the part of a film that is polar and switches."], "members": [{"member": "Hf0.5Zr0.5O2", "r²SCAN+rVV10": 51.3, "r²SCAN": 53.2, "PBEsol": 52.4, "LDA": 52.3}, {"member": "HfO2", "note": "The polar phase isn't kept in LDA.", "r²SCAN+rVV10": 50.4, "r²SCAN": 51.5, "PBEsol": 50.2}, {"member": "ZrO2", "r²SCAN+rVV10": 55.7, "r²SCAN": 57.4, "PBEsol": 55.8, "LDA": 54.9}], "agreement": {"margin": 0.3, "all methods": {"on_each_member's_sign": {"agree": 3, "disagree": 0}, "on_each_pair's_order": {"agree": 3, "disagree": 0}}, "r²SCAN against r²SCAN+rVV10": {"on_each_member's_sign": {"agree": 3, "disagree": 0}, "on_each_pair's_order": {"agree": 3, "disagree": 0}, "mean_difference": 1.57, "mean_absolute_difference_as_percent_of_the_mean_size": 3.0, "mean_absolute_difference_in_changes_between_members_as_percent_of_their_mean_size": 15.1}, "PBEsol against r²SCAN+rVV10": {"on_each_member's_sign": {"agree": 3, "disagree": 0}, "on_each_pair's_order": {"agree": 3, "disagree": 0}, "mean_difference": 0.333, "mean_absolute_difference_as_percent_of_the_mean_size": 0.9, "mean_absolute_difference_in_changes_between_members_as_percent_of_their_mean_size": 24.5}, "LDA against r²SCAN+rVV10": {"on_each_member's_sign": {"agree": 2, "disagree": 0}, "on_each_pair's_order": {"agree": 1, "disagree": 0}, "mean_difference": 0.1, "mean_absolute_difference_as_percent_of_the_mean_size": 1.7, "mean_absolute_difference_in_changes_between_members_as_percent_of_their_mean_size": 40.9}}}]}